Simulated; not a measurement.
{"formula": "Ga2SnO4", "space_group": "Ama2", "property": "second-order optical susceptibility", "method": {"name": "r²SCAN perturbation theory to third order, for the electrons at low frequency with the ions held", "program": "The DFT code, with our own scripts for the figures over directions", "known_error": "In our tests on 17 crystals with gaps over 1.5 eV in r²SCAN, a main entry was typically 15% from the one measured with infrared light and at worst 3 times it, in NaNO₂, and small entries were far rougher."}, "notes": ["The response has local fields but no excitons, and keeps r²SCAN's own gap, which is about 3.5 eV on its k-mesh, though a mesh can miss the band edges.", "d is half of χ⁽²⁾, in Voigt's notation with x, y and z along a, b and c. Symmetry, and Kleinman's at low frequency, gives the entries that aren't listed, and all change sign in the inverted crystal.", "A powder's d is Kurtz and Perry's root mean square over orientations, which ignores phase matching. The largest d is a size, without its sign.", "Where a cation has a lone pair, as Pb, Bi and Sn can, r²SCAN can greatly overstate the polar distortion, as it did in PbTiO₃ and Sn₂P₂S₆.", "The values leave out spin–orbit coupling.", "The remaining notes are on the crystal's structure and ground state.", "The gap in r²SCAN is typically 20 to 30% too narrow, by our tests."], "values": {"powder_d_pm_per_V": 2.88, "largest_d_with_pump_and_harmonic_polarised_alike_pm_per_V": 5.28, "light_polarised_for_that_d": "along c", "d_pm_per_V": {"d33": -5.28, "d31": -1.84, "d32": -0.56}, "refractive_indices_for_light_polarised": {"along a": 1.987, "along b": 1.938, "along c": 2.019}, "miller_ratio_pm_per_V": 0.115}, "structure": {"cell": {"a": 8.456, "b": 9.568, "c": 5.162}, "sites": [["Ga", "8c", 0.0514, 0.1704, 0], ["Sn", "4b", 0.25, 0.0469, 0.4752], ["O", "4a", 0, 0, 0.1324], ["O", "4b", 0.25, 0.1855, 0.158], ["O", "8c", 0.07, 0.1895, 0.647]], "relaxed_in": "r²SCAN", "starting_structure": "a calculated one, made by putting other elements into a structure from the Materials Project or the Crystallography Open Database and relaxing it with the learned potential PET-OMat"}, "ground_state": {"method": "r²SCAN", "program": "dft", "energy_above_hull_meV_per_atom": 69, "magnetic_order": "none"}, "notes_on_the_results": {"notes": ["Miller's ratio is the powder's d over the cube of the mean linear susceptibility. The run bounds its own numerical error at 0.03 pm/V in an entry of d."]}, "run_times": {"this_property": ["r²SCAN DFPT Raman tensors and χ⁽²⁾ with their ground state (14 atoms, 18 k-points, 75-point k-mesh for the density and further k-points of its own for the field's response): 53 s on 16 vCPUs (AMD EPYC)."]}}